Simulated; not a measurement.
{"material": "YIn₃ on 3C-SiC(110)", "family": "contacts to silicon carbide", "design": {"semiconductor": "3C-SiC", "face": "(110)", "contact": "YIn3"}, "name": "YIn₃ on 3C-SiC(110)", "semiconductor": "3C-SiC", "semiconductor_face": "(110)", "contact": "YIn3", "contact_structure": "relaxed from COD 1539399", "contact_space_group": "Pm-3m", "spin": "none, so any magnetic order is left out", "terminating_element": null, "segregated_element": null, "method": "Periodic cells of alternating semiconductor and contact, each with two interfaces and its own orientation of the contact, which takes the strain. The learned potential PET-MAD chose each cell's endings and arrangement. Our DFT code then relaxed all but the semiconductor's middle in r²SCAN (PAW, 480 eV). A barrier joins r²SCAN's Fermi level to the bulk's HSE06 band edges through the electrostatic potential in that middle, with spin–orbit coupling in the valence edge. It and the interface energy are means of the cell's two interfaces. The interface energy is against the bulk semiconductor and the strained contact, whose strain energy is the learned potential's, at the chemical potentials given, which are in the middle of any range that is left free, and against the pure element for any added atoms. That with no reservoir has each cell at the potentials that favour it least, of those that the two crystals allow. A relaxation has settled once its forces are under 0.12 eV/Å and the next step promises under 0.03 eV, or once they are under 0.35 eV/Å and two steps have gained under 0.03 eV.", "check_against_measurements": {"summary": "This method failed its comparison with measurements on such contacts. Against 8 published barriers of cleanly laid or reacted contacts on bare 6H-SiC, it was 0.39 eV off (root mean square), and 0.18 eV too high on average. Seven more, on oxygen-covered 3C-SiC, were 0.71 eV too low. Over all 15, the difference between two contacts was 0.51 eV off, which is worse than the 0.41 eV of predicting none, and had the right sign in only 12 of 23 pairs that differ by 0.2 eV or more. Most compounds, and interface energies, are unchecked. The calculated gaps are 0.11 to 0.14 eV under the measured ones in Hara's thesis (Kyoto University). So these values are this method's, and aren't known to be a real contact's.", "properties": {}}, "notes": ["with one cell, the barrier is that of the arrangement found, and another search could give a different one", "every interface is clean and at 0 K; the search lets the outer 3 to 4 Å of each crystal mix, which for a reactive metal can take up most or all of the contact, as that may be only 11 Å thick", "the search is short and can miss the lowest arrangement, and the barriers have no image lowering or band bending", "the k-mesh is shifted to leave out the zone's centre, so states at a band's very edge aren't sampled; a negative barrier means that the Fermi level lies in the band, and its size is rough", "VASP supplied the band edges' small steps from the k-mesh to the true extrema, and the spin–orbit shift"], "electron_barrier_eV": 0.76, "hole_barrier_eV": 1.46, "hse06_band_gap_eV": 2.22, "interface_energy_J_per_m2": 1.75, "interface_energy_with_no_reservoir_J_per_m2": 1.96, "values_are": "means over the cells", "cells_without_a_result": 0, "barrier_standard_error_eV": 0.27, "barrier_standard_error_is": "from the 0.27 eV by which such a contact's cells usually scatter", "chemical_potentials_against_the_elements_eV": {"Si": -0.36, "C": -0.36, "Y": -1.08, "In": -0.36}, "cells": [{"contact_face": "(110)", "contact_strains_percent": [-5.6, -5.6], "area_angstrom2": 53.6, "formula": "C48In26Si48Y10", "electron_barrier_eV": 0.76, "hole_barrier_eV": 1.46, "interface_energy_J_per_m2": 1.75, "k_mesh": [4, 4, 1], "largest_force_eV_per_angstrom": 0.037, "relaxation_settled": true, "thickest_mixed_layer_angstrom": 0.0, "contact_atoms": 36, "contact_atoms_over_3.6_angstrom_from_the_semiconductors": 28, "structure_from_the_learned_potential": {"lattice_angstrom": [[6.157, 4.354, 0.0], [-6.157, 4.354, 0.0], [1.519, -2.195, 34.557]], "species": ["In", "In", "In", "In", "Y", "Y", "In", "In", "C", "C", "Si", "Si", "Si", "Si", "C", "C", "Si", "Si", "C", "C", "C", "C", "Si", "Si", "Si", "C", "Si", "C", "Si", "C", "Si", "C", "Si", "C", "Si", "C", "Si", "C", "Si", "C", "Si", "C", "Si", "C", "Si", "C", "Si", "C", "Si", "C", "Si", "C", "Si", "C", "Si", "C", "Si", "C", "Si", "C", "Si", "C", "Si", "C", "Si", "C", "Si", "C", "Si", "C", "Si", "C", "Si", "C", "Si", "C", "Si", "C", "Si", "C", "Si", "C", "Si", "C", "Si", "C", "Si", "C", "Si", "Si", "C", "C", "C", "C", "Si", "Si", "C", "C", "Si", "Si", "Si", "Si", "C", "C", "In", "In", "Y", "Y", "In", "In", "In", "In", "Y", "Y", "In", "In", "In", "In", "In", "In", "Y", "Y", "In", "In", "In", "In", "In", "In", "Y", "Y", "In", "In"], "cartesian_positions_angstrom": [[-1.531, 7.08, -12.143], [-1.531, 2.726, -12.143], [1.535, 2.727, -12.142], [1.535, 7.081, -12.142], [-3.079, 4.873, -10.41], [3.078, 4.873, -10.41], [0.001, 4.854, -10.18], [0.001, 0.5, -10.18], [3.078, 3.233, -8.542], [-3.079, 3.232, -8.542], [-1.515, 6.602, -8.428], [-1.515, 2.248, -8.428], [1.514, 6.604, -8.428], [1.515, 2.25, -8.427], [0.0, 3.294, -8.432], [-0.001, 7.647, -8.432], [3.079, 4.334, -6.976], [-3.079, 4.334, -6.976], [1.543, 5.436, -6.931], [-1.544, 5.437, -6.929], [-4.615, 5.437, -6.93], [4.614, 5.438, -6.929], [-0.001, 0.012, -6.919], [-0.001, 4.366, -6.92], [1.544, 6.532, -5.389], [0.0, 3.264, -5.385], [-1.544, 6.533, -5.388], [-3.079, 3.271, -5.399], [-1.543, 2.18, -5.388], [3.078, 3.272, -5.399], [1.544, 2.179, -5.389], [0.0, 7.618, -5.385], [-3.079, 4.354, -3.848], [1.539, 5.442, -3.848], [0.0, 0.0, -3.848], [-1.539, 5.442, -3.848], [0.0, 4.354, -3.848], [-1.539, 1.088, -3.848], [3.079, 4.354, -3.848], [1.539, 1.088, -3.848], [-1.539, 6.531, -2.309], [-3.079, 3.265, -2.309], [1.539, 2.177, -2.309], [0.0, 7.619, -2.309], [1.539, 6.531, -2.309], [0.0, 3.265, -2.309], [-1.539, 2.177, -2.309], [3.079, 3.265, -2.309], [-6.157, 4.354, -0.77], [-1.539, 5.442, -0.77], [3.079, 4.354, -0.77], [1.539, 1.088, -0.77], [-3.079, 4.354, -0.77], [1.539, 5.442, -0.77], [0.0, 4.354, -0.77], [-1.539, 1.088, -0.77], [1.539, 2.177, 0.77], [0.0, 7.619, 0.77], [-1.539, 2.177, 0.77], [3.079, 3.265, 0.77], [-1.539, 6.531, 0.77], [-3.079, 3.265, 0.77], [1.539, 6.531, 0.77], [0.0, 3.265, 0.77], [3.079, 4.354, 2.309], [1.539, 1.088, 2.309], [0.0, 4.354, 2.309], [-1.539, 1.088, 2.309], [-6.157, 4.354, 2.309], [-1.539, 5.442, 2.309], [-3.079, 4.354, 2.309], [1.539, 5.442, 2.309], [-1.539, 2.177, 3.848], [3.079, 3.265, 3.848], [1.539, 6.531, 3.848], [0.0, 3.265, 3.848], [1.539, 2.177, 3.848], [0.0, 7.619, 3.848], [-1.539, 6.531, 3.848], [-3.079, 3.265, 3.848], [-0.006, 4.355, 5.389], [-1.54, 1.092, 5.398], [-3.075, 4.355, 5.389], [1.537, 5.439, 5.384], [3.081, 4.355, 5.389], [-4.618, 5.439, 5.384], [-0.004, 0.001, 5.389], [-1.54, 5.447, 5.398], [1.539, 6.542, 6.919], [1.539, 2.188, 6.919], [-0.003, 3.259, 6.929], [3.083, 3.259, 6.929], [-3.074, 3.258, 6.93], [-0.003, 7.612, 6.929], [-1.539, 2.156, 6.974], [-1.539, 6.51, 6.975], [1.54, 1.113, 8.428], [1.539, 5.467, 8.429], [3.054, 4.422, 8.427], [-3.103, 4.422, 8.427], [0.025, 0.067, 8.429], [0.025, 4.42, 8.429], [4.618, 5.403, 8.537], [-1.539, 5.403, 8.537], [1.533, 2.673, 10.184], [1.533, 7.027, 10.184], [-1.544, 7.036, 10.408], [-1.544, 2.682, 10.408], [3.063, 4.888, 12.138], [-3.094, 4.888, 12.138], [-0.002, 0.534, 12.143], [-0.002, 4.888, 12.143], [1.53, 7.062, 13.847], [1.53, 2.708, 13.847], [-1.55, 2.714, 13.815], [-1.55, 7.068, 13.815], [-0.023, 4.89, 15.542], [-0.023, 0.536, 15.542], [3.073, 4.889, 15.548], [-3.084, 4.889, 15.548], [-1.553, 7.065, 17.277], [-1.553, 2.711, 17.277], [1.523, 7.069, 17.278], [1.523, 2.715, 17.278], [-3.089, 4.889, 19.007], [3.068, 4.889, 19.007], [-0.028, 4.888, 19.014], [-0.028, 0.535, 19.014], [1.522, 2.707, 20.708], [1.522, 7.061, 20.708], [-1.558, 7.066, 20.737], [-1.558, 2.713, 20.737]]}, "structure_relaxed_in_r2scan": {"lattice_angstrom": [[6.157, 4.354, 0.0], [-6.157, 4.354, 0.0], [1.528, -2.221, 34.562]], "species": ["In", "In", "In", "In", "Y", "Y", "In", "In", "C", "C", "Si", "Si", "Si", "Si", "C", "C", "Si", "Si", "C", "C", "C", "C", "Si", "Si", "Si", "C", "Si", "C", "Si", "C", "Si", "C", "Si", "C", "Si", "C", "Si", "C", "Si", "C", "Si", "C", "Si", "C", "Si", "C", "Si", "C", "Si", "C", "Si", "C", "Si", "C", "Si", "C", "Si", "C", "Si", "C", "Si", "C", "Si", "C", "Si", "C", "Si", "C", "Si", "C", "Si", "C", "Si", "C", "Si", "C", "Si", "C", "Si", "C", "Si", "C", "Si", "C", "Si", "C", "Si", "C", "Si", "Si", "C", "C", "C", "C", "Si", "Si", "C", "C", "Si", "Si", "Si", "Si", "C", "C", "In", "In", "Y", "Y", "In", "In", "In", "In", "Y", "Y", "In", "In", "In", "In", "In", "In", "Y", "Y", "In", "In", "In", "In", "In", "In", "Y", "Y", "In", "In"], "cartesian_positions_angstrom": [[-1.548, 7.121, -12.156], [-1.548, 2.767, -12.156], [1.544, 2.768, -12.155], [1.544, 7.122, -12.155], [-3.08, 4.915, -10.406], [3.078, 4.915, -10.406], [-0.001, 4.838, -10.138], [-0.001, 0.484, -10.138], [3.077, 3.23, -8.558], [-3.08, 3.23, -8.558], [-1.508, 6.597, -8.437], [-1.508, 2.243, -8.437], [1.506, 6.598, -8.436], [1.506, 2.244, -8.436], [-0.001, 3.302, -8.426], [-0.001, 7.655, -8.426], [3.077, 4.331, -6.971], [-3.079, 4.331, -6.972], [1.542, 5.437, -6.929], [-1.544, 5.437, -6.929], [-4.615, 5.437, -6.929], [4.613, 5.437, -6.929], [-0.001, 0.017, -6.91], [-0.001, 4.37, -6.91], [1.545, 6.531, -5.388], [-0.001, 3.26, -5.384], [-1.546, 6.531, -5.388], [-3.079, 3.269, -5.398], [-1.546, 2.177, -5.388], [3.078, 3.269, -5.398], [1.545, 2.177, -5.388], [-0.0, 7.614, -5.384], [-3.079, 4.354, -3.848], [1.539, 5.442, -3.848], [0.0, 0.0, -3.848], [-1.539, 5.442, -3.848], [0.0, 4.354, -3.848], [-1.539, 1.088, -3.848], [3.079, 4.354, -3.848], [1.539, 1.088, -3.848], [-1.539, 6.531, -2.309], [-3.079, 3.265, -2.309], [1.539, 2.177, -2.309], [0.0, 7.619, -2.309], [1.539, 6.531, -2.309], [0.0, 3.265, -2.309], [-1.539, 2.177, -2.309], [3.079, 3.265, -2.309], [-6.157, 4.354, -0.77], [-1.539, 5.442, -0.77], [3.079, 4.354, -0.77], [1.539, 1.088, -0.77], [-3.079, 4.354, -0.77], [1.539, 5.442, -0.77], [0.0, 4.354, -0.77], [-1.539, 1.088, -0.77], [1.539, 2.177, 0.77], [0.0, 7.619, 0.77], [-1.539, 2.177, 0.77], [3.079, 3.265, 0.77], [-1.539, 6.531, 0.77], [-3.079, 3.265, 0.77], [1.539, 6.531, 0.77], [0.0, 3.265, 0.77], [3.079, 4.354, 2.309], [1.539, 1.088, 2.309], [0.0, 4.354, 2.309], [-1.539, 1.088, 2.309], [-6.157, 4.354, 2.309], [-1.539, 5.442, 2.309], [-3.079, 4.354, 2.309], [1.539, 5.442, 2.309], [-1.539, 2.177, 3.848], [3.079, 3.265, 3.848], [1.539, 6.531, 3.848], [0.0, 3.265, 3.848], [1.539, 2.177, 3.848], [0.0, 7.619, 3.848], [-1.539, 6.531, 3.848], [-3.079, 3.265, 3.848], [-0.006, 4.353, 5.387], [-1.539, 1.092, 5.398], [-3.072, 4.353, 5.388], [1.54, 5.436, 5.384], [3.086, 4.353, 5.388], [-4.618, 5.436, 5.384], [-0.006, -0.001, 5.388], [-1.539, 5.445, 5.398], [1.54, 6.544, 6.911], [1.539, 2.191, 6.911], [-0.004, 3.258, 6.928], [3.082, 3.257, 6.929], [-3.074, 3.258, 6.928], [-0.004, 7.611, 6.929], [-1.539, 2.152, 6.971], [-1.539, 6.506, 6.971], [1.539, 1.12, 8.426], [1.539, 5.474, 8.426], [3.047, 4.416, 8.437], [-3.11, 4.416, 8.438], [0.032, 0.062, 8.437], [0.032, 4.416, 8.437], [4.618, 5.402, 8.555], [-1.54, 5.402, 8.554], [1.538, 2.652, 10.139], [1.538, 7.006, 10.139], [-1.541, 7.072, 10.406], [-1.541, 2.718, 10.406], [3.077, 4.919, 12.15], [-3.08, 4.919, 12.15], [-0.015, 0.566, 12.154], [-0.015, 4.92, 12.154], [1.53, 7.088, 13.826], [1.53, 2.735, 13.826], [-1.549, 2.739, 13.859], [-1.549, 7.093, 13.859], [-0.018, 4.907, 15.561], [-0.018, 0.553, 15.561], [3.074, 4.907, 15.561], [-3.083, 4.907, 15.561], [-1.552, 7.078, 17.28], [-1.552, 2.725, 17.28], [1.527, 7.068, 17.279], [1.527, 2.715, 17.279], [-3.085, 4.901, 18.997], [3.072, 4.901, 18.997], [-0.02, 4.9, 18.998], [-0.02, 0.547, 18.998], [1.527, 2.722, 20.729], [1.527, 7.076, 20.729], [-1.552, 7.079, 20.702], [-1.552, 2.726, 20.702]]}}], "notes_on_the_results": {"notes": ["the search could add or remove atoms at the chemical potentials given, as if from a reservoir, and the interface energy includes what that gained; had the two crystals been their only source, with pure elements left over, the same cells would give 1.96 J/m², or less if those elements reacted in turn"]}, "run_times": ["structure search with the learned potential PET-MAD (132 atoms): 794 s on 16 vCPUs (AMD EPYC).", "r²SCAN relaxation in our DFT code (132 atoms): 71 s on 16 vCPUs (Intel Xeon).", "r²SCAN single point in our DFT code (132 atoms): 266 s on 16 vCPUs (AMD EPYC)."]}